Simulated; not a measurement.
{"material": "amorphous SiO₂/largely crystalline HfO₂ with an oxide layer of 75% Mg and 25% Ta", "family": "dipole layers between amorphous silica and largely crystalline hafnia", "design": {"dopant": "Mg", "codopant": "Ta", "share": 25}, "added_cations_1e14_per_cm2": {"Mg": 5.44, "Ta": 1.81}, "method": "Learned potentials made this structure. NEP89 quenched the two films, and PET-MAD relaxed them, and then, with every mass set to 25 u, melted the middle of the stack at 5000 K, held it at 3200 K for 4.5 ps, cooled it to 1400 K in 9 ps and then to 100 K, and relaxed it. r²SCAN at 500 eV (PAW, Γ point, dipole correction) then relaxed it for up to 12 steps, towards 0.12 eV/Å. Atoms tagged 0 stayed where the potentials put them, and those tagged 2 moved as one body. The undoped stacks' and crystalline oxides' values were calculated beforehand in the DFT code, with the same PAW files. A threshold shift is the vacuum step of a blank, which is the same stack with a layer of HfO₂, less this stack's.", "check_against_measurements": "This method missed its check: for six elements, differences between mean shifts were 0.32 V off, where 0.25 was allowed and predicting no change gives 0.44. That supports a large change's direction, and not its size. The other quantities are unchecked.", "limits": "There is no silicon channel, gate metal or fixed charge, and the layer was put at the interface by hand. The potentials have no explicit long-range electrostatics. PET-MAD's energies favour large dipoles more than r²SCAN's do, so it probably exaggerates differences between layers. The slab's free faces can set its gap. The melt's height is fixed by an assumed volume for each oxide, which the added thickness mostly repeats.", "note": "This is one small glass. Its step scatters from glass to glass by 0.6 to 1.2 V, depending on the layer, so only the mean of many is a prediction. A state's shares are as the DFT code divides it among the atoms, and another division would give other shares.", "zero_of_the_shifts": "The blank only adds HfO₂ to HfO₂, which should shift nothing, yet its vacuum step lies 0.26 ± 0.05 V from that of the stack with no layer, for an unknown cause. So the zero of these shifts is unsure by about that much, and those from the blank were mostly more negative than the measured ones.", "threshold_shift_of_all_cells_V": {"mean": -0.267, "standard_error": 0.081, "cells": 128, "mean_from_the_stack_with_no_layer": -0.003}, "r2SCAN": {"vacuum_step_hafnia_less_silica_eV": -2.026, "slab_gap_eV": 4.035, "highest_filled_state_shares": {"O": 0.95, "Si": 0.03, "Hf": 0.01, "Ta": 0.0, "Mg": 0.02}, "lowest_empty_state_shares": {"O": 0.4, "Si": 0.0, "Hf": 0.47, "Ta": 0.12, "Mg": 0.0}, "threshold_shift_V": 0.972, "largest_force_left_eV_per_angstrom": 0.081, "dopants": {"Mg": {"effective_coordination_number": 4.29, "oxygen_bond_angstrom": 2.015, "share_of_its_oxygens_on_Si": 0.33, "share_of_its_oxygens_on_Hf": 0.67}, "Ta": {"effective_coordination_number": 4.25, "oxygen_bond_angstrom": 1.895, "share_of_its_oxygens_on_Si": 0.1, "share_of_its_oxygens_on_Hf": 0.9}}, "Si_O_Si_bridges": 44, "oxygens_on_one_Si": 8, "O_O_bonds": 0}, "structure_from_the_learned_potentials": {"cell_angstrom": [10.5, 10.5, 29.0], "elements": "O Si O O O Si Si Si Si O O Si O O Si O O Si O O O Si O O O O O Si Si Si O O O O O Si O Si O Si O O O Si Si O O O Si Si O O Si O Si O O O O O O Si O O Si O O O O O O Si Hf O O Hf O Hf O Hf O O Hf O Hf O O O O O Hf Hf Hf O O Hf O O O Hf O Hf O Hf O O O O Hf Hf Hf Hf O Hf O O O Hf O O O O O Hf O Hf O O O O Hf O O O O Hf O O O O O Hf O O Ta Mg O O Mg Ta O O O Mg Mg O O O Mg Mg O O O", "tags": "0001011010000111101011011110001101000101110000011001111010000110010101112222112111222211111122212211222211112211122221122121221111122111212222111111111111111111111", "positions_angstrom": [[9.705, 2.914, 5.574], [5.353, 4.503, 6.985], [2.316, 9.972, 6.099], [6.201, 3.349, 10.805], [0.91, 6.389, 7.915], [9.25, 6.221, 12.46], [5.66, 8.805, 11.034], [0.956, 6.766, 6.315], [1.781, 7.085, 13.255], [6.154, 0.969, 8.18], [7.594, 1.298, 6.012], [10.492, 2.656, 8.724], [0.578, 3.699, 7.629], [6.948, 8.457, 10.127], [4.83, 2.527, 11.277], [1.674, 7.44, 10.195], [2.436, 9.95, 10.272], [9.18, 1.547, 6.351], [5.413, 10.274, 10.44], [6.654, 5.392, 6.606], [1.219, 3.734, 12.035], [2.677, 8.488, 10.919], [1.204, 1.643, 9.102], [2.204, 8.452, 12.47], [9.739, 9.341, 15.927], [5.062, 1.548, 12.512], [9.27, 4.572, 12.362], [7.882, 5.614, 7.611], [3.874, 9.891, 6.635], [2.011, 6.292, 9.1], [0.191, 6.762, 13.002], [6.469, 5.993, 10.411], [5.508, 2.968, 6.468], [2.619, 5.865, 12.564], [10.183, 0.298, 6.001], [0.75, 9.684, 6.564], [4.953, 0.424, 5.933], [7.64, 7.05, 9.928], [9.308, 1.839, 7.949], [2.487, 4.595, 11.555], [0.043, 0.0, 10.795], [3.806, 3.72, 11.696], [0.666, 5.363, 5.492], [6.073, 1.426, 6.615], [3.725, 6.947, 6.798], [9.153, 5.271, 6.766], [5.13, 4.514, 8.606], [2.211, 4.954, 9.972], [10.187, 3.405, 11.686], [10.303, 4.247, 6.308], [4.221, 5.457, 6.34], [9.957, 3.354, 10.08], [1.115, 0.064, 9.55], [9.9, 10.084, 13.379], [6.319, 4.527, 9.727], [3.804, 10.355, 8.2], [9.871, 1.979, 12.369], [2.442, 7.147, 5.862], [4.506, 8.368, 6.561], [0.769, 9.697, 8.198], [0.193, 8.203, 6.098], [9.085, 10.277, 14.793], [6.122, 8.799, 12.552], [7.91, 7.113, 8.262], [4.909, 0.551, 9.149], [2.154, 7.408, 14.807], [7.689, 4.542, 8.832], [4.283, 1.876, 9.873], [3.37, 6.848, 8.394], [4.234, 8.044, 10.82], [8.889, 6.82, 10.972], [0.191, 0.548, 12.339], [0.865, 6.596, 23.069], [0.857, 2.594, 21.501], [0.865, 5.12, 21.685], [4.363, 1.342, 23.082], [9.68, 8.967, 19.832], [3.023, 0.766, 14.355], [2.615, 5.446, 23.501], [0.646, 2.235, 19.396], [8.111, 6.052, 16.768], [9.405, 1.315, 15.357], [6.112, 4.006, 21.975], [6.115, 0.194, 23.508], [0.861, 1.339, 23.081], [7.861, 10.373, 21.687], [4.466, 9.95, 14.402], [2.479, 1.264, 19.506], [2.739, 9.059, 19.754], [4.042, 6.338, 17.573], [6.063, 6.01, 16.885], [4.35, 2.442, 19.414], [7.864, 6.595, 23.072], [4.36, 7.843, 21.494], [0.863, 10.374, 21.68], [9.507, 4.951, 17.884], [2.612, 2.636, 23.456], [7.858, 2.596, 21.496], [0.853, 3.544, 17.81], [2.562, 10.328, 18.023], [6.116, 7.886, 23.449], [7.862, 1.344, 23.08], [4.364, 10.371, 21.692], [2.613, 4.004, 21.98], [9.665, 3.792, 19.83], [2.387, 10.06, 15.906], [6.608, 1.302, 16.667], [4.351, 9.04, 17.67], [6.113, 9.257, 21.977], [9.612, 9.26, 21.966], [6.006, 10.318, 18.004], [2.586, 5.077, 18.232], [9.384, 1.238, 19.223], [4.364, 6.59, 23.076], [2.607, 7.888, 23.447], [9.606, 2.64, 23.458], [7.859, 7.845, 21.487], [0.751, 7.551, 19.347], [6.258, 6.73, 18.804], [9.614, 5.451, 23.499], [4.362, 5.119, 21.686], [6.289, 4.266, 15.727], [9.614, 7.891, 23.437], [4.318, 7.681, 19.283], [4.36, 2.592, 21.496], [2.612, 9.257, 21.972], [2.707, 3.8, 19.81], [2.602, 6.498, 19.655], [7.776, 9.346, 17.95], [5.981, 9.026, 19.831], [7.851, 7.923, 19.376], [9.614, 0.196, 23.497], [6.113, 5.444, 23.5], [0.889, 6.086, 17.798], [4.262, 1.142, 17.7], [7.789, 2.528, 19.433], [2.608, 0.194, 23.5], [9.358, 6.535, 19.216], [7.863, 5.123, 21.684], [0.865, 7.845, 21.483], [6.11, 2.637, 23.451], [9.611, 4.008, 21.98], [6.181, 1.201, 19.414], [1.015, 8.864, 17.867], [0.232, 2.418, 16.141], [8.258, 5.003, 15.039], [4.32, 3.696, 17.687], [8.004, 3.602, 17.843], [0.989, 8.579, 15.888], [5.389, 2.689, 16.374], [8.169, 6.474, 13.654], [6.02, 3.663, 19.901], [7.54, 9.948, 14.499], [5.988, 0.091, 13.392], [9.704, 10.076, 17.944], [4.32, 2.236, 15.02], [5.736, 7.364, 15.539], [9.83, 4.104, 15.847], [3.978, 8.421, 15.509], [6.982, 8.022, 14.118], [1.712, 0.707, 12.856], [0.761, 1.038, 17.547], [1.686, 2.334, 15.126]]}, "structure_after_r2SCAN": {"cell_angstrom": [10.5, 10.5, 29.0], "elements": "O Si O O O Si Si Si Si O O Si O O Si O O Si O O O Si O O O O O Si Si Si O O O O O Si O Si O Si O O O Si Si O O O Si Si O O Si O Si O O O O O O Si O O Si O O O O O O Si Hf O O Hf O Hf O Hf O O Hf O Hf O O O O O Hf Hf Hf O O Hf O O O Hf O Hf O Hf O O O O Hf Hf Hf Hf O Hf O O O Hf O O O O O Hf O Hf O O O O Hf O O O O Hf O O O O O Hf O O Ta Mg O O Mg Ta O O O Mg Mg O O O Mg Mg O O O", "tags": "0001011010000111101011011110001101000101110000011001111010000110010101112222112111222211111122212211222211112211122221122121221111122111212222111111111111111111111", "positions_angstrom": [[9.705, 2.914, 5.574], [5.353, 4.503, 6.985], [2.316, 9.972, 6.099], [6.152, 3.385, 10.823], [0.91, 6.389, 7.915], [9.136, 6.32, 12.38], [5.542, 8.79, 10.994], [0.956, 6.766, 6.315], [1.633, 7.148, 13.225], [6.154, 0.969, 8.18], [7.594, 1.298, 6.012], [10.492, 2.656, 8.724], [0.578, 3.699, 7.629], [6.851, 8.473, 10.114], [4.74, 2.598, 11.219], [1.61, 7.447, 10.169], [2.344, 9.983, 10.29], [9.18, 1.547, 6.351], [5.344, 10.299, 10.477], [6.654, 5.392, 6.606], [1.122, 3.747, 12.031], [2.592, 8.508, 10.882], [1.204, 1.643, 9.102], [2.149, 8.478, 12.44], [9.399, 9.535, 15.759], [4.845, 1.62, 12.468], [9.176, 4.678, 12.25], [7.882, 5.614, 7.611], [3.874, 9.891, 6.635], [2.011, 6.292, 9.1], [0.045, 6.876, 12.974], [6.464, 6.01, 10.401], [5.508, 2.968, 6.468], [2.467, 5.888, 12.607], [10.183, 0.298, 6.001], [0.75, 9.684, 6.564], [4.953, 0.424, 5.933], [7.597, 7.097, 9.895], [9.308, 1.839, 7.949], [2.386, 4.629, 11.572], [-0.152, 0.019, 10.656], [3.74, 3.807, 11.65], [0.666, 5.363, 5.492], [6.073, 1.426, 6.615], [3.725, 6.947, 6.798], [9.153, 5.271, 6.766], [5.13, 4.514, 8.606], [2.14, 4.969, 9.988], [10.088, 3.489, 11.623], [10.303, 4.247, 6.308], [4.221, 5.457, 6.34], [9.941, 3.431, 10.018], [1.043, 0.076, 9.532], [9.615, 10.192, 13.231], [6.316, 4.542, 9.723], [3.804, 10.355, 8.2], [9.654, 2.062, 12.232], [2.442, 7.147, 5.862], [4.506, 8.368, 6.561], [0.769, 9.697, 8.198], [0.193, 8.203, 6.098], [8.759, 10.448, 14.609], [5.851, 8.782, 12.541], [7.91, 7.113, 8.262], [4.909, 0.551, 9.149], [1.913, 7.549, 14.778], [7.689, 4.542, 8.832], [4.269, 1.908, 9.814], [3.37, 6.848, 8.394], [4.131, 8.043, 10.708], [8.877, 6.932, 10.89], [-0.074, 0.616, 12.176], [0.406, 7.057, 22.709], [0.398, 3.055, 21.141], [0.406, 5.58, 21.325], [3.904, 1.803, 22.722], [9.206, 9.385, 19.475], [2.712, 1.002, 14.118], [2.156, 5.907, 23.141], [0.221, 2.66, 19.052], [7.633, 6.357, 16.446], [8.98, 1.505, 15.146], [5.654, 4.466, 21.615], [5.656, 0.655, 23.148], [0.402, 1.8, 22.721], [7.402, 10.834, 21.327], [4.15, 10.201, 14.369], [2.06, 1.729, 19.17], [2.382, 9.55, 19.45], [3.576, 6.806, 17.26], [5.591, 6.171, 16.698], [3.915, 2.92, 19.044], [7.404, 7.056, 22.712], [3.901, 8.304, 21.134], [0.404, 10.835, 21.32], [9.046, 5.331, 17.532], [2.153, 3.097, 23.096], [7.399, 3.057, 21.136], [0.447, 3.908, 17.45], [2.133, 10.74, 17.718], [5.657, 8.346, 23.089], [7.403, 1.805, 22.72], [3.905, 10.831, 21.333], [2.154, 4.465, 21.62], [9.211, 4.232, 19.457], [1.932, 10.405, 15.645], [6.083, 1.589, 16.133], [3.928, 9.464, 17.338], [5.654, 9.718, 21.617], [9.153, 9.721, 21.606], [5.564, 10.729, 17.578], [2.123, 5.542, 17.867], [8.938, 1.666, 18.896], [3.905, 7.051, 22.716], [2.148, 8.349, 23.087], [9.146, 3.101, 23.098], [7.4, 8.306, 21.127], [0.232, 7.915, 19.024], [5.796, 7.115, 18.527], [9.155, 5.912, 23.139], [3.903, 5.58, 21.326], [5.862, 4.537, 15.342], [9.154, 8.352, 23.077], [3.867, 8.124, 18.956], [3.901, 3.053, 21.136], [2.153, 9.717, 21.612], [2.276, 4.268, 19.439], [2.108, 6.949, 19.304], [7.318, 9.771, 17.589], [5.536, 9.472, 19.477], [7.363, 8.35, 19.021], [9.155, 0.657, 23.137], [5.654, 5.905, 23.14], [0.391, 6.474, 17.449], [3.795, 1.629, 17.32], [7.345, 2.936, 19.089], [2.15, 0.655, 23.14], [8.858, 6.948, 18.847], [7.404, 5.584, 21.324], [0.406, 8.306, 21.123], [5.651, 3.098, 23.091], [9.152, 4.468, 21.62], [5.738, 1.655, 18.962], [0.652, 9.227, 17.627], [-0.207, 2.71, 15.825], [7.74, 5.146, 14.784], [3.989, 4.208, 17.316], [7.5, 3.981, 17.482], [0.67, 8.832, 15.662], [4.887, 3.015, 15.97], [7.966, 6.601, 13.468], [5.573, 4.114, 19.552], [7.238, 10.048, 14.353], [5.689, 0.117, 13.288], [9.282, 10.453, 17.646], [3.739, 2.707, 14.644], [5.371, 7.523, 15.353], [9.376, 4.381, 15.538], [3.667, 8.583, 15.355], [6.787, 8.096, 14.076], [1.462, 0.754, 12.63], [0.321, 1.389, 17.275], [1.191, 2.543, 14.762]]}, "run_times": ["melt and quench of 2 cells with the learned potential PET-MAD, 64 runs (163 atoms): 2,509 to 5,820 s each on 4 vCPUs (AMD EPYC, Intel Xeon).", "r²SCAN relaxation, 128 runs (163 atoms): 96 to 949 s each on 16 vCPUs (AMD EPYC, Intel Xeon).", "HSE06 single point, 4 runs (163 atoms): 372 to 1,101 s each on 16 vCPUs (AMD EPYC, Intel Xeon)."]}